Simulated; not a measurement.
{"material": "amorphous SiO₂/largely crystalline HfO₂ with an oxide layer of Nb", "family": "dipole layers between amorphous silica and largely crystalline hafnia", "design": {"dopant": "Nb", "codopant": null, "share": 50}, "added_cations_1e14_per_cm2": {"Nb": 7.26}, "method": "Learned potentials made this structure. NEP89 quenched the two films, and PET-MAD relaxed them, and then, with every mass set to 25 u, melted the middle of the stack at 5000 K, held it at 3200 K for 4.5 ps, cooled it to 1400 K in 9 ps and then to 100 K, and relaxed it. r²SCAN at 500 eV (PAW, Γ point, dipole correction) then relaxed it for up to 12 steps, towards 0.12 eV/Å. Atoms tagged 0 stayed where the potentials put them, and those tagged 2 moved as one body. The undoped stacks' and crystalline oxides' values were calculated beforehand in the DFT code, with the same PAW files. A threshold shift is the vacuum step of a blank, which is the same stack with a layer of HfO₂, less this stack's.", "check_against_measurements": "This method missed its check: for six elements, differences between mean shifts were 0.32 V off, where 0.25 was allowed and predicting no change gives 0.44. That supports a large change's direction, and not its size. The other quantities are unchecked. No measured shift was compared for Nb.", "limits": "There is no silicon channel, gate metal or fixed charge, and the layer was put at the interface by hand. The potentials have no explicit long-range electrostatics. PET-MAD's energies favour large dipoles more than r²SCAN's do, so it probably exaggerates differences between layers. The slab's free faces can set its gap. The melt's height is fixed by an assumed volume for each oxide, which the added thickness mostly repeats.", "note": "This is one small glass. Its step scatters from glass to glass by 0.6 to 1.2 V, depending on the layer, so only the mean of many is a prediction. A state's shares are as the DFT code divides it among the atoms, and another division would give other shares.", "zero_of_the_shifts": "The blank only adds HfO₂ to HfO₂, which should shift nothing, yet its vacuum step lies 0.26 ± 0.05 V from that of the stack with no layer, for an unknown cause. So the zero of these shifts is unsure by about that much, and those from the blank were mostly more negative than the measured ones. This layer's mean shift is negative from the blank and positive from the stack with no layer, so the calculation doesn't show which way it moves a threshold.", "threshold_shift_of_all_cells_V": {"mean": -0.194, "standard_error": 0.054, "cells": 128, "mean_from_the_stack_with_no_layer": 0.071}, "r2SCAN": {"vacuum_step_hafnia_less_silica_eV": -1.15, "slab_gap_eV": 3.403, "highest_filled_state_shares": {"O": 0.95, "Si": 0.0, "Hf": 0.04, "Nb": 0.0}, "lowest_empty_state_shares": {"O": 0.31, "Si": 0.01, "Hf": 0.02, "Nb": 0.67}, "threshold_shift_V": -0.472, "largest_force_left_eV_per_angstrom": 0.061, "dopants": {"Nb": {"effective_coordination_number": 4.46, "oxygen_bond_angstrom": 1.906, "share_of_its_oxygens_on_Si": 0.27, "share_of_its_oxygens_on_Hf": 0.43}}, "Si_O_Si_bridges": 44, "oxygens_on_one_Si": 8, "O_O_bonds": 0}, "structure_from_the_learned_potentials": {"cell_angstrom": [10.5, 10.5, 30.0], "elements": "O Si O Si O O O Si Si Si Si O O O O O O O Si O O O O O O O O Si Si O O O Si Si Si Si O O O O O Si O Si Si O O Si O O O Si Si Si O O Si O O O O O O O O O O Si Si O O Si O O O O Hf O Hf O Hf O O O O O O O Hf O O O O Hf O Hf Hf Hf Hf Hf O O O O O O O O Hf Hf O O O O O O O O Hf Hf O O Hf O Hf O O Hf O Hf O Hf O O Hf O Hf O Hf Hf O Hf O O O O O O Nb Nb Nb O O O O O Nb Nb O O Nb O O O O Nb O O O O O Nb", "tags": "1110001101110111100011001101110100101100111100011110000000010000010000011221121111111212211212212211222212111121112221121222222221121121221211221111111111111111111111111111", "positions_angstrom": [[2.137, 7.356, 14.423], [4.434, 3.074, 13.694], [6.833, 2.389, 10.445], [8.991, 2.382, 6.601], [5.299, 9.043, 7.5], [9.316, 6.219, 5.515], [1.162, 1.914, 13.472], [8.943, 0.437, 11.611], [4.609, 7.704, 8.083], [4.156, 5.151, 11.634], [7.165, 2.694, 12.042], [1.46, 9.918, 9.649], [9.418, 9.768, 7.862], [2.399, 1.44, 11.017], [7.082, 5.413, 9.983], [3.323, 6.528, 11.814], [4.263, 4.919, 10.031], [3.86, 3.095, 8.388], [1.38, 1.75, 6.96], [6.755, 5.609, 5.508], [3.605, 3.912, 12.526], [4.404, 7.773, 9.69], [10.026, 8.776, 5.514], [5.055, 3.831, 6.249], [7.844, 4.165, 12.178], [8.762, 0.758, 10.044], [8.08, 2.36, 7.955], [3.86, 7.954, 11.218], [0.431, 4.634, 10.775], [0.619, 5.532, 12.158], [10.437, 7.407, 7.713], [8.311, 1.63, 12.497], [5.292, 5.45, 6.181], [2.692, 6.386, 6.532], [2.476, 0.642, 9.568], [8.342, 5.941, 9.141], [5.634, 5.477, 12.185], [9.701, 5.321, 9.929], [0.071, 2.704, 6.873], [8.96, 0.892, 5.896], [1.798, 4.475, 9.897], [1.057, 1.817, 11.882], [0.21, 3.063, 11.268], [0.958, 9.174, 11.027], [9.948, 10.167, 6.364], [8.339, 5.241, 7.7], [8.464, 3.611, 5.682], [7.563, 1.511, 9.254], [8.258, 9.58, 12.109], [0.401, 9.106, 17.056], [5.846, 2.618, 12.99], [4.161, 2.634, 6.866], [5.199, 0.071, 8.015], [8.218, 5.172, 6.081], [0.951, 0.298, 6.362], [2.693, 2.35, 6.194], [10.4, 7.28, 6.082], [2.547, 5.174, 7.625], [3.906, 0.121, 8.993], [10.244, 8.422, 10.194], [8.208, 7.57, 8.982], [5.4, 6.366, 7.548], [3.919, 6.022, 5.498], [6.625, 0.3, 8.723], [1.715, 1.569, 8.523], [2.572, 8.887, 11.458], [4.995, 1.237, 6.889], [9.597, 8.398, 8.712], [3.162, 4.442, 8.953], [3.12, 7.67, 7.426], [1.366, 6.71, 5.68], [7.134, 5.501, 11.598], [8.275, 2.619, 20.52], [1.956, 9.67, 24.498], [1.957, 6.172, 24.502], [6.358, 9.751, 14.225], [4.134, 4.485, 20.417], [1.954, 2.67, 24.498], [6.903, 9.711, 19.17], [0.221, 6.036, 20.798], [4.22, 0.919, 20.401], [5.488, 6.158, 20.884], [2.998, 2.77, 20.517], [8.287, 6.401, 20.118], [4.582, 8.063, 15.705], [4.361, 4.422, 22.489], [8.059, 4.346, 18.673], [9.611, 4.428, 22.487], [3.107, 7.921, 24.074], [5.769, 0.915, 19.123], [0.336, 9.808, 20.811], [9.614, 7.92, 22.489], [3.075, 6.27, 20.057], [3.103, 0.92, 24.071], [6.882, 0.923, 22.685], [1.487, 6.004, 18.743], [0.521, 9.67, 22.969], [5.772, 6.172, 22.973], [4.358, 7.907, 20.391], [9.614, 7.959, 20.328], [9.608, 0.927, 22.486], [1.636, 4.422, 22.684], [9.647, 9.674, 24.437], [9.645, 2.674, 24.438], [8.84, 8.731, 18.491], [9.649, 6.172, 24.444], [8.298, 9.749, 20.662], [0.924, 7.873, 19.331], [1.686, 9.731, 19.142], [9.448, 4.431, 20.246], [6.886, 4.423, 22.683], [3.088, 4.219, 18.361], [0.321, 2.578, 20.737], [2.376, 10.061, 15.523], [4.357, 0.922, 22.488], [7.208, 6.172, 24.501], [4.398, 9.673, 24.446], [0.342, 0.849, 18.685], [6.791, 2.696, 19.109], [8.353, 0.922, 24.07], [2.903, 0.906, 18.854], [4.398, 6.169, 24.442], [8.357, 7.921, 24.073], [1.641, 7.921, 22.682], [3.104, 4.42, 24.072], [7.205, 2.674, 24.5], [6.888, 7.92, 22.684], [5.768, 2.673, 22.972], [7.207, 9.67, 24.499], [9.473, 0.948, 20.363], [10.444, 1.137, 15.868], [5.769, 9.671, 22.973], [8.3, 0.916, 18.424], [5.554, 9.651, 20.854], [0.518, 2.672, 22.969], [10.141, 6.366, 17.735], [8.355, 4.422, 24.072], [1.632, 0.921, 22.682], [1.735, 2.595, 18.932], [0.52, 6.173, 22.973], [5.516, 2.704, 20.84], [6.819, 6.055, 18.721], [4.363, 7.927, 22.491], [4.395, 2.671, 24.441], [0.13, 0.355, 11.689], [3.621, 1.785, 14.244], [5.578, 4.417, 19.059], [5.827, 2.834, 17.179], [0.662, 6.974, 13.471], [4.619, 4.16, 16.94], [6.412, 8.691, 15.751], [7.81, 6.916, 11.942], [0.406, 8.504, 12.5], [4.489, 4.034, 15.016], [0.468, 4.233, 18.852], [5.19, 8.448, 12.026], [1.975, 1.343, 15.187], [6.913, 8.421, 12.825], [6.308, 9.767, 17.194], [7.567, 7.116, 16.942], [2.832, 8.225, 16.26], [5.892, 7.895, 19.037], [5.451, 5.744, 17.029], [2.146, 2.38, 16.685], [7.097, 7.394, 14.342], [9.602, 0.08, 17.07], [9.937, 7.025, 14.891], [2.243, 6.572, 16.954], [3.08, 9.554, 20.587], [8.548, 9.458, 15.952], [3.155, 8.778, 18.01], [9.378, 7.612, 16.714]]}, "structure_after_r2SCAN": {"cell_angstrom": [10.5, 10.5, 30.0], "elements": "O Si O Si O O O Si Si Si Si O O O O O O O Si O O O O O O O O Si Si O O O Si Si Si Si O O O O O Si O Si Si O O Si O O O Si Si Si O O Si O O O O O O O O O O Si Si O O Si O O O O Hf O Hf O Hf O O O O O O O Hf O O O O Hf O Hf Hf Hf Hf Hf O O O O O O O O Hf Hf O O O O O O O O Hf Hf O O Hf O Hf O O Hf O Hf O Hf O O Hf O Hf O Hf Hf O Hf O O O O O O Nb Nb Nb O O O O O Nb Nb O O Nb O O O O Nb O O O O O Nb", "tags": "1110001101110111100011001101110100101100111100011110000000010000010000011221121111111212211212212211222212111121112221121222222221121121221211221111111111111111111111111111", "positions_angstrom": [[2.339, 7.295, 14.29], [4.532, 3.024, 13.58], [6.893, 2.373, 10.424], [8.991, 2.382, 6.601], [5.299, 9.043, 7.5], [9.316, 6.219, 5.515], [1.269, 1.926, 13.419], [9.013, 0.421, 11.55], [4.609, 7.704, 8.083], [4.212, 5.156, 11.601], [7.267, 2.674, 12.0], [1.486, 9.902, 9.627], [9.418, 9.768, 7.862], [2.443, 1.434, 10.991], [7.081, 5.353, 9.939], [3.36, 6.523, 11.804], [4.273, 4.955, 9.995], [3.86, 3.095, 8.388], [1.38, 1.75, 6.96], [6.755, 5.609, 5.508], [3.685, 3.88, 12.444], [4.426, 7.766, 9.684], [10.026, 8.776, 5.514], [5.055, 3.831, 6.249], [7.92, 4.152, 12.138], [8.83, 0.764, 9.989], [8.08, 2.36, 7.955], [3.905, 7.957, 11.214], [0.432, 4.572, 10.714], [0.704, 5.459, 12.072], [10.437, 7.407, 7.713], [8.402, 1.604, 12.46], [5.292, 5.45, 6.181], [2.692, 6.386, 6.532], [2.485, 0.638, 9.553], [8.342, 5.941, 9.141], [5.69, 5.48, 12.153], [9.709, 5.293, 9.898], [0.071, 2.704, 6.873], [8.96, 0.892, 5.896], [1.8, 4.414, 9.859], [1.102, 1.804, 11.848], [0.207, 3.006, 11.211], [0.996, 9.16, 11.008], [9.948, 10.167, 6.364], [8.339, 5.241, 7.7], [8.464, 3.611, 5.682], [7.593, 1.491, 9.235], [8.327, 9.548, 11.97], [0.726, 8.891, 16.828], [5.951, 2.585, 12.921], [4.161, 2.634, 6.866], [5.199, 0.071, 8.015], [8.218, 5.172, 6.081], [0.951, 0.298, 6.362], [2.693, 2.35, 6.194], [10.4, 7.28, 6.082], [2.547, 5.174, 7.625], [3.906, 0.121, 8.993], [10.277, 8.415, 10.174], [8.208, 7.57, 8.982], [5.4, 6.366, 7.548], [3.919, 6.022, 5.498], [6.625, 0.3, 8.723], [1.715, 1.569, 8.523], [2.621, 8.894, 11.439], [4.995, 1.237, 6.889], [9.597, 8.398, 8.712], [3.162, 4.442, 8.953], [3.12, 7.67, 7.426], [1.366, 6.71, 5.68], [7.184, 5.468, 11.55], [8.671, 2.462, 20.269], [2.378, 9.5, 24.256], [2.379, 6.002, 24.261], [6.596, 9.641, 14.148], [4.491, 4.306, 20.206], [2.377, 2.499, 24.257], [7.263, 9.56, 18.994], [0.61, 5.867, 20.558], [4.582, 0.762, 20.176], [5.91, 5.982, 20.598], [3.388, 2.591, 20.306], [8.666, 6.248, 19.923], [4.853, 7.919, 15.521], [4.783, 4.252, 22.247], [8.379, 4.212, 18.472], [10.033, 4.257, 22.246], [3.529, 7.75, 23.832], [6.117, 0.756, 18.897], [0.727, 9.643, 20.582], [10.037, 7.75, 22.248], [3.453, 6.101, 19.862], [3.526, 0.75, 23.83], [7.304, 0.752, 22.444], [1.844, 5.824, 18.549], [0.943, 9.5, 22.727], [6.194, 6.001, 22.732], [4.7, 7.758, 20.159], [10.005, 7.795, 20.102], [10.03, 0.756, 22.244], [2.058, 4.252, 22.442], [10.07, 9.504, 24.195], [10.068, 2.504, 24.197], [9.212, 8.609, 18.29], [10.071, 6.002, 24.203], [8.678, 9.589, 20.465], [1.311, 7.71, 19.123], [2.048, 9.574, 18.922], [9.791, 4.294, 20.012], [7.308, 4.253, 22.441], [3.414, 4.067, 18.174], [0.732, 2.375, 20.51], [2.65, 9.956, 15.39], [4.78, 0.751, 22.247], [7.63, 6.001, 24.26], [4.82, 9.502, 24.205], [0.68, 0.658, 18.45], [7.158, 2.526, 18.864], [8.775, 0.752, 23.829], [3.256, 0.747, 18.638], [4.82, 5.999, 24.2], [8.78, 7.751, 23.831], [2.063, 7.751, 22.441], [3.526, 4.249, 23.831], [7.627, 2.504, 24.258], [7.31, 7.75, 22.443], [6.19, 2.503, 22.731], [7.629, 9.5, 24.258], [9.854, 0.782, 20.144], [10.697, 0.924, 15.677], [6.191, 9.5, 22.732], [8.635, 0.746, 18.219], [5.931, 9.492, 20.634], [0.94, 2.502, 22.728], [10.445, 6.2, 17.625], [8.778, 4.252, 23.83], [2.054, 0.751, 22.44], [2.068, 2.419, 18.738], [0.942, 6.002, 22.731], [5.92, 2.543, 20.61], [7.113, 5.895, 18.604], [4.785, 7.757, 22.25], [4.817, 2.501, 24.199], [0.19, 0.329, 11.669], [3.764, 1.699, 14.068], [5.898, 4.216, 18.822], [6.184, 2.71, 16.924], [0.853, 6.89, 13.345], [4.952, 4.043, 16.786], [6.685, 8.506, 15.634], [7.902, 6.878, 11.79], [0.479, 8.462, 12.475], [4.627, 3.968, 14.898], [0.801, 4.056, 18.642], [5.249, 8.427, 12.006], [2.172, 1.221, 15.051], [7.022, 8.37, 12.71], [6.672, 9.634, 17.026], [7.883, 6.97, 16.816], [3.099, 8.089, 16.065], [6.231, 7.767, 18.823], [5.774, 5.634, 16.87], [2.362, 2.246, 16.535], [7.316, 7.276, 14.178], [9.878, -0.15, 16.872], [10.146, 6.778, 14.738], [2.56, 6.414, 16.763], [3.456, 9.399, 20.366], [8.862, 9.23, 15.736], [3.506, 8.605, 17.819], [9.693, 7.411, 16.555]]}, "run_times": ["melt and quench of 2 cells with the learned potential PET-MAD, 64 runs (172 atoms): 2,460 to 5,323 s each on 4 vCPUs (AMD EPYC, Intel Xeon).", "r²SCAN relaxation, 128 runs (172 atoms): 103 to 619 s each on 16 vCPUs (AMD EPYC, Intel Xeon).", "HSE06 single point, 4 runs (172 atoms): 422 to 573 s each on 16 vCPUs (AMD EPYC)."]}